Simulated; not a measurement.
{"material": "Fm-3m Pt(100) on P4/mmm TiAlN₂(001) [rock salt (100)]", "family": "joints between two conductors", "design": {"substrate": "TiAlN2", "film": "Pt", "fit": 1}, "method": "One abrupt interface between two stoichiometric slabs in vacuum, at 0 K, with the film strained to the substrate. Indices are on the axes of each space group's standard setting. Each crystal was relaxed beforehand in r²SCAN+rVV10 in VASP. The learned potential PET-MAD ranked its faces and endings, and with D3 chose the arrangement, and but for magnetic metals and some other magnets set the film's thinning and inner displacements and each slab's far face, which DFT holds as they are. r²SCAN+rVV10 in our DFT code (PAW, 480 eV, dipole correction) relaxed up to 6 Å on each side of the interface, and the same atoms of each slab alone, for up to three pairs of endings. The values are those of the pair with the highest work of separation less the cost of its two cuts, which is the potential's less what the bare slabs gain in DFT.", "check_against_measurements": {"summary": "The works were compared with published values for 30 pairs. The 6 pairs of solid elements, whose values rest on estimated surface energies, were 0.27 J/m² off (root mean square), but the 24 of a metal on a carbide, nitride or boride, mostly measured as liquid drops and then raised by 28% (the median by which the solid metals' calculated surface energies exceed their liquids' measured surface tensions), were 1.3 J/m² too high on average, and their differences hardly beat predicting none (1.15 against 1.26 J/m²). The work functions of 41 faces, nearly all of elements, were 0.31 eV off, and 0.11 eV too low on average. Works between other compounds, and the distance, are unchecked. About a fifth of the library was added after this comparison: most of its magnets, ordered alloys and semimetals, every crystal of over 24 atoms, and those with Pr, Nd or a noble gas.", "properties": {"work of separation": {"bar": "missed, with an error in a change of 1.18 J/m², against a bar of 0.45 and 1.44 for predicting no change", "least_change_taken_as_resolved": "1.45 J/m²"}, "contact potential": {"bar": "missed, with an error in a change of 0.41 eV, against a bar of 0.30 and 0.82 for predicting no change", "least_change_taken_as_resolved": "0.45 eV"}}}, "warnings": ["Under this face, TiAlN₂'s ordered cell has planes with unlike shares of Al and Ti, where a random alloy's are alike. So its bare levels and the values belong to this ordering and ending, and needn't be the alloy's.", "TiAlN₂ is a small ordered cell, which stands for a crystal whose mixed atoms are usually disordered.", "Nothing tests how far the two crystals would react in time, or whether this interface could be grown. Other faces, endings or oxygen contents can give very different values."], "caution": "Some of these results are doubtful; see the notes after them.", "substrate": {"formula": "TiAlN2", "space_group": "P4/mmm", "lattice_lengths_A": [2.923, 2.923, 4.207], "face": "(001)", "cells_in_the_ending": 1, "outer_planes_before_relaxing": "AlN, TiN at 2.1 Å", "on_the_relaxed_bare_face": "each element's outermost atom lies at a depth of 0.0 Å for N, 0.1 Å for Al and 2.2 Å for Ti", "bare_work_function_eV": 2.57}, "film": {"formula": "Pt", "space_group": "Fm-3m", "lattice_lengths_A": [3.935, 3.935, 3.935], "face": "(100)", "cells_in_the_ending": 1, "outer_planes_before_relaxing": "Pt, Pt at 2.0 Å", "note": "The lattice lengths are the unstrained crystal's, and the bare levels the strained film's.", "bare_work_function_eV": 5.84}, "fit": "10 cells of Pt(100) on 9 of TiAlN₂(001), with [021] along [100], in 76.9 Å² and 168 atoms; the film is strained by −0.3% and −0.3% in the plane and +0.7% along its normal", "values": {"work_of_separation_J_per_m2": 4.63, "shortest_distance_across_A": 2.41, "contact_potential_eV": 3.27}, "standard_errors": {"work_of_separation_J_per_m2": 0.18, "contact_potential_eV": 0.46, "shortest_distance_across_A": 0.05}, "definitions": {"work_of_separation_J_per_m2": "The energy to part the interface into two relaxed slabs, with the film still strained.", "shortest_distance_across_A": "The shortest distance between an atom of the substrate and one of the film.", "contact_potential_eV": "The film's work function less the substrate's, on the bare faces that join.", "standard_errors": "Rough allowances for tied endings, a field in a slab, charge in r²SCAN's bands or a semimetal's gap on the k-mesh. They aren't statistical, and leave out the method's own error."}, "search": ["the learned potential PET-MAD, with D3's dispersion, relaxed 32 placings of 2 pairs of endings, and has a work of separation of 3.82 J/m² for this one", "TiAlN₂ ends, before relaxing and in one cell of its face, in AlN, TiN at 2.1 Å", "TiAlN₂'s indices are on its ordered cell's axes, and its (001) is the (100) face of its parent rock salt"], "other_endings": ["in the same DFT with TiAlN₂ ending in TiN, AlN at 2.1 Å, which ranks 0.36 J/m² behind: contact potential +4.20 eV and work of separation 4.26 J/m², with a bare work function of 1.64 eV for TiAlN₂ and Pt–N nearest across (its joined cell's furthest atom, of Ti, moved 0.44 Å)", "another pair of endings ties with the first, in this ranking or in the potential's alone, so its values could have come first"], "bonding": "shortest distance across 2.41 Å (Pt–Al, the film's atom first); contacts within 1.17 times their covalent radii and 0.7 Å of both atoms' shortest: Pt–Al 28.6 per nm² at 2.41–2.99 Å", "structure": {"cell_A": [[8.77, 0.0, 0.0], [0.0, 8.77, 0.0], [0.0, 0.0, 38.4]], "symbols": "Ti N Al N Ti N Al N Ti N Al N Ti N Al N Ti N Al N Ti N Al N Ti N Al N Ti N Al N Ti N Al N Ti N Al N Ti N Al N Ti N Al N Ti N Al N Ti N Al N Ti N Al N Ti N Al N Ti N Al N Ti N Al N Ti N Al N Ti N Al N Ti N Al N Ti N Al N Ti N Al N Ti N Al N Ti N Al N Ti N Al N Ti N Al N Pt Pt Pt Pt Pt Pt Pt Pt Pt Pt Pt Pt Pt Pt Pt Pt Pt Pt Pt Pt Pt Pt Pt Pt Pt Pt Pt Pt Pt Pt Pt Pt Pt Pt Pt Pt Pt Pt Pt Pt Pt Pt Pt Pt Pt Pt Pt Pt Pt Pt Pt Pt Pt Pt Pt Pt Pt Pt Pt Pt", "substrate_atoms": 108, "positions_from_the_learned_potential_A": [[1.46, 1.46, 7.66], [8.76, 8.77, 7.62], [0.0, 0.0, 9.67], [1.46, 1.46, 9.67], [1.46, 1.46, 11.75], [0.0, 0.0, 11.75], [8.74, 8.76, 13.92], [1.47, 1.46, 13.79], [1.44, 1.47, 16.09], [0.02, 8.77, 15.83], [0.22, 0.02, 18.79], [1.28, 1.45, 18.06], [1.46, 4.38, 7.66], [8.76, 2.92, 7.62], [0.0, 2.92, 9.67], [1.46, 4.39, 9.67], [1.46, 4.39, 11.75], [0.0, 2.92, 11.75], [8.74, 2.92, 13.9], [1.47, 4.39, 13.79], [1.45, 4.39, 16.08], [0.02, 2.92, 15.81], [0.23, 2.95, 18.73], [1.29, 4.37, 18.04], [1.46, 7.31, 7.66], [8.76, 5.85, 7.62], [0.0, 5.85, 9.67], [1.46, 7.31, 9.67], [1.46, 7.31, 11.75], [0.0, 5.85, 11.75], [8.74, 5.86, 13.91], [1.47, 7.31, 13.79], [1.45, 7.31, 16.15], [0.02, 5.85, 15.82], [0.28, 5.84, 18.81], [1.3, 7.3, 18.1], [4.38, 1.46, 7.66], [2.92, 8.77, 7.62], [2.92, 0.0, 9.67], [4.38, 1.46, 9.67], [4.39, 1.46, 11.75], [2.92, 0.0, 11.75], [2.92, 8.76, 13.89], [4.38, 1.46, 13.79], [4.4, 1.46, 16.09], [2.92, 8.77, 15.87], [2.93, 7.31, 19.2], [4.56, 1.48, 18.04], [4.38, 4.38, 7.66], [2.92, 2.92, 7.62], [2.92, 2.92, 9.67], [4.38, 4.39, 9.67], [4.39, 4.39, 11.75], [2.92, 2.92, 11.75], [2.92, 2.92, 13.89], [4.38, 4.39, 13.79], [4.41, 4.38, 16.08], [2.92, 2.92, 15.86], [2.91, 1.48, 19.0], [4.57, 4.4, 18.05], [4.38, 7.31, 7.66], [2.92, 5.85, 7.62], [2.92, 5.85, 9.67], [4.38, 7.31, 9.67], [4.39, 7.31, 11.75], [2.92, 5.85, 11.75], [2.93, 5.86, 13.89], [4.38, 7.31, 13.79], [4.4, 7.31, 16.14], [2.93, 5.85, 15.87], [2.94, 4.37, 18.98], [4.55, 7.32, 18.1], [7.3, 1.46, 7.66], [5.84, 8.77, 7.62], [5.85, 0.0, 9.67], [7.31, 1.46, 9.67], [7.31, 1.46, 11.75], [5.85, 0.0, 11.75], [5.88, 8.77, 13.91], [7.31, 1.46, 13.77], [7.3, 1.45, 16.47], [5.83, 8.76, 15.82], [5.57, 0.01, 18.82], [7.29, 0.0, 17.97], [7.3, 4.38, 7.66], [5.84, 2.92, 7.62], [5.85, 2.92, 9.67], [7.31, 4.39, 9.67], [7.31, 4.39, 11.75], [5.85, 2.92, 11.75], [5.88, 2.92, 13.9], [7.31, 4.39, 13.77], [7.32, 4.38, 16.46], [5.83, 2.92, 15.81], [5.61, 2.9, 18.73], [7.31, 2.92, 17.92], [7.3, 7.31, 7.66], [5.84, 5.85, 7.62], [5.85, 5.85, 9.67], [7.31, 7.31, 9.67], [7.31, 7.31, 11.75], [5.85, 5.85, 11.75], [5.88, 5.86, 13.91], [7.31, 7.31, 13.77], [7.31, 7.3, 16.5], [5.83, 5.85, 15.83], [5.63, 5.82, 18.77], [7.33, 5.84, 17.97], [8.23, 0.31, 30.78], [0.34, 2.06, 28.86], [8.23, 0.3, 26.89], [0.32, 2.06, 24.92], [8.19, 0.28, 22.93], [0.3, 2.04, 20.97], [0.34, 6.44, 30.78], [1.22, 8.2, 28.86], [0.34, 6.44, 26.89], [1.2, 8.19, 24.93], [0.33, 6.44, 22.92], [1.19, 8.23, 20.99], [1.22, 3.81, 30.78], [2.09, 5.57, 28.86], [1.22, 3.81, 26.89], [2.09, 5.56, 24.92], [1.21, 3.83, 22.92], [2.11, 5.62, 20.89], [5.6, 8.2, 30.78], [6.48, 1.18, 28.86], [5.6, 8.2, 26.89], [6.47, 1.17, 24.92], [5.6, 8.21, 22.92], [6.43, 1.2, 20.86], [6.48, 5.57, 30.78], [7.36, 7.32, 28.86], [6.48, 5.57, 26.89], [7.35, 7.32, 24.93], [6.51, 5.59, 22.93], [7.36, 7.32, 20.8], [7.35, 2.94, 30.78], [8.23, 4.69, 28.86], [7.36, 2.94, 26.89], [8.23, 4.7, 24.92], [7.35, 2.93, 22.94], [8.27, 4.67, 20.88], [2.97, 7.32, 30.78], [3.85, 0.3, 28.86], [2.97, 7.32, 26.89], [3.85, 0.31, 24.92], [2.97, 7.32, 22.99], [3.82, 0.24, 20.88], [3.85, 4.69, 30.78], [4.72, 6.44, 28.86], [3.85, 4.69, 26.89], [4.74, 6.45, 24.93], [3.85, 4.69, 22.96], [4.76, 6.42, 20.99], [4.72, 2.06, 30.78], [5.6, 3.81, 28.86], [4.72, 2.06, 26.89], [5.61, 3.81, 24.92], [4.72, 2.05, 22.92], [5.63, 3.83, 20.97], [2.09, 1.18, 30.78], [2.97, 2.93, 28.86], [2.09, 1.18, 26.89], [2.97, 2.94, 24.9], [2.08, 1.19, 22.96], [2.97, 2.94, 20.91]], "relaxed_positions_A": [[1.46, 1.46, 7.66], [8.76, 8.77, 7.62], [0.0, 0.0, 9.67], [1.46, 1.46, 9.67], [1.46, 1.46, 11.75], [0.0, 0.0, 11.75], [8.74, 8.77, 13.96], [1.47, 1.46, 13.79], [1.45, 1.46, 16.2], [0.01, 8.77, 15.86], [0.2, 0.0, 18.87], [1.28, 1.44, 18.11], [1.46, 4.38, 7.66], [8.76, 2.92, 7.62], [0.0, 2.92, 9.67], [1.46, 4.39, 9.67], [1.46, 4.39, 11.75], [0.0, 2.92, 11.75], [8.74, 2.92, 13.95], [1.47, 4.39, 13.79], [1.46, 4.39, 16.19], [0.02, 2.92, 15.84], [0.21, 2.95, 18.81], [1.28, 4.36, 18.08], [1.46, 7.31, 7.66], [8.76, 5.85, 7.62], [0.0, 5.85, 9.67], [1.46, 7.31, 9.67], [1.46, 7.31, 11.75], [0.0, 5.85, 11.75], [8.74, 5.85, 13.96], [1.47, 7.31, 13.79], [1.46, 7.31, 16.25], [0.02, 5.85, 15.85], [0.25, 5.84, 18.89], [1.29, 7.3, 18.15], [4.38, 1.46, 7.66], [2.92, 8.77, 7.62], [2.92, 0.0, 9.67], [4.38, 1.46, 9.67], [4.39, 1.46, 11.75], [2.92, 0.0, 11.75], [2.92, 8.76, 13.94], [4.38, 1.46, 13.79], [4.39, 1.46, 16.19], [2.92, 8.77, 15.9], [2.93, 7.31, 19.28], [4.56, 1.49, 18.08], [4.38, 4.38, 7.66], [2.92, 2.92, 7.62], [2.92, 2.92, 9.67], [4.38, 4.39, 9.67], [4.39, 4.39, 11.75], [2.92, 2.92, 11.75], [2.92, 2.92, 13.93], [4.38, 4.39, 13.79], [4.4, 4.39, 16.19], [2.92, 2.92, 15.88], [2.91, 1.47, 19.07], [4.57, 4.41, 18.1], [4.38, 7.31, 7.66], [2.92, 5.85, 7.62], [2.92, 5.85, 9.67], [4.38, 7.31, 9.67], [4.39, 7.31, 11.75], [2.92, 5.85, 11.75], [2.92, 5.85, 13.94], [4.38, 7.31, 13.79], [4.39, 7.31, 16.25], [2.93, 5.85, 15.89], [2.93, 4.38, 19.05], [4.56, 7.32, 18.15], [7.3, 1.46, 7.66], [5.84, 8.77, 7.62], [5.85, 0.0, 9.67], [7.31, 1.46, 9.67], [7.31, 1.46, 11.75], [5.85, 0.0, 11.75], [5.87, 8.77, 13.96], [7.31, 1.46, 13.78], [7.3, 1.46, 16.49], [5.83, 8.77, 15.85], [5.6, 0.02, 18.89], [7.3, 0.0, 17.98], [7.3, 4.38, 7.66], [5.84, 2.92, 7.62], [5.85, 2.92, 9.67], [7.31, 4.39, 9.67], [7.31, 4.39, 11.75], [5.85, 2.92, 11.75], [5.88, 2.92, 13.95], [7.31, 4.39, 13.78], [7.31, 4.39, 16.49], [5.83, 2.93, 15.84], [5.64, 2.9, 18.81], [7.31, 2.92, 17.95], [7.3, 7.31, 7.66], [5.84, 5.85, 7.62], [5.85, 5.85, 9.67], [7.31, 7.31, 9.67], [7.31, 7.31, 11.75], [5.85, 5.85, 11.75], [5.87, 5.85, 13.96], [7.31, 7.31, 13.78], [7.31, 7.31, 16.51], [5.83, 5.85, 15.86], [5.65, 5.84, 18.86], [7.32, 5.85, 17.98], [8.23, 0.31, 30.85], [0.33, 2.06, 28.93], [8.23, 0.3, 26.95], [0.32, 2.06, 25.0], [8.18, 0.29, 23.03], [0.29, 2.04, 21.06], [0.33, 6.44, 30.85], [1.21, 8.2, 28.93], [0.33, 6.44, 26.95], [1.2, 8.2, 25.01], [0.33, 6.44, 23.01], [1.17, 8.23, 21.09], [1.21, 3.81, 30.85], [2.09, 5.57, 28.93], [1.21, 3.81, 26.95], [2.09, 5.57, 25.01], [1.22, 3.83, 23.01], [2.1, 5.63, 20.96], [5.59, 8.2, 30.85], [6.47, 1.18, 28.93], [5.6, 8.2, 26.95], [6.46, 1.17, 25.0], [5.6, 8.2, 23.01], [6.43, 1.19, 20.95], [6.47, 5.57, 30.85], [7.35, 7.32, 28.93], [6.47, 5.57, 26.95], [7.35, 7.32, 25.01], [6.51, 5.58, 23.03], [7.36, 7.32, 20.87], [7.35, 2.94, 30.85], [8.23, 4.69, 28.93], [7.35, 2.94, 26.95], [8.23, 4.7, 25.0], [7.35, 2.93, 23.03], [8.26, 4.68, 20.97], [2.96, 7.32, 30.85], [3.84, 0.3, 28.93], [2.96, 7.32, 26.95], [3.84, 0.3, 25.01], [2.97, 7.32, 23.07], [3.82, 0.23, 20.96], [3.84, 4.69, 30.85], [4.72, 6.44, 28.93], [3.84, 4.69, 26.95], [4.73, 6.44, 25.01], [3.84, 4.67, 23.05], [4.76, 6.42, 21.09], [4.72, 2.06, 30.85], [5.6, 3.81, 28.93], [4.72, 2.06, 26.95], [5.61, 3.81, 25.0], [4.71, 2.04, 23.01], [5.64, 3.83, 21.06], [2.09, 1.18, 30.85], [2.96, 2.93, 28.93], [2.09, 1.18, 26.95], [2.96, 2.93, 25.0], [2.09, 1.2, 23.05], [2.96, 2.93, 20.98]], "largest_force_eV_per_A": 0.062}, "notes_on_the_results": {"warnings": ["The joined cell has rearranged, moving an atom of Al in TiAlN₂ by 1.9 Å, and another search could end elsewhere.", "The crystals have begun to react or mix, and the values include that. These atoms have lost at least half of their shortest bonds to their own crystal, and are bonded to the other: 3 Al of TiAlN₂ (from N to Pt)."]}, "run_times": ["structure search with the learned potential PET-MAD and D3 (168 atoms): 435 s on 16 vCPUs (AMD EPYC).", "r²SCAN+rVV10 relaxation of a slab in our DFT code, 5 runs (60 to 168 atoms): 33 to 501 s each on 16 vCPUs (AMD EPYC).", "r²SCAN+rVV10 single point of a slab in our DFT code, 5 runs (60 to 168 atoms): 24 to 438 s each on 16 vCPUs (AMD EPYC)."]}